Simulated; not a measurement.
{"material": "amorphous Al₄₈Hf₂₆Ba₁₆Si₁₀ oxide", "family": "amorphous high-κ oxides", "design": {"base": "Al", "second": "Hf", "second_percent": 26, "third": "Si", "third_percent": 10, "fourth": "Ba", "fourth_percent": 16, "nitrogen": 0}, "nominal_atomic_percent": {"Al": 18.46, "Ba": 6.15, "Hf": 10.0, "O": 61.54, "Si": 3.85}, "method": "One cell of this glass, which learned potentials quenched from the melt and DFT then relaxed. One cell's values scatter about the glass's. Springs kept the hot anions from pairing. So fast a quench leaves more disorder than a real glass has, and the composition may really crystallise or unmix. VASP then calculated the cells in r²SCAN+rVV10 at one k-point, without spin. A cell counts as relaxed if no force is over 0.15 eV/Å. A learned potential proposes how the ions follow a strain or a field, and directions in which it slides are pinned. That can leave one cell's modulus a fifth too high. The moduli are Voigt's averages, an upper bound. Neighbours are counted within 1.32 times the cation's usual distance to its three nearest anions, and their means are over the cations. The mean bond length averages each kind of bond's median. The formation energy is from the elements' crystals and molecules, whose runs had their own cutoff and k-meshes, with no correction. The electrons' responses are plain r²SCAN's. The spectrum is of independent electrons on a finer mesh, with the empty bands raised by HSE06's shift. Tauc's line is fitted where α is 30,000 to 200,000 per cm, and no gap is given where it ends well below the cells' lowest transitions. The index is at 633 nm, from ε∞ in a finite field, with that spectrum's dispersion.", "check_against_measurements": {"summary": "Against measurements on dense films and bulk glasses of oxides and oxynitrides, this method's mean error, and its root-mean-square error in a change, were: density 1% low and 5% (45 cases); Young's modulus 18% low and 21% (29 cases); index 1% high and 3% (34 cases); dielectric constant κ 3% low and 37% (76 cases); Tauc gap 13% low and 23% (31 cases, and 1 with no value). Over amorphous materials of all sorts, they were 1% high and 2% for 50 bond lengths, and 1% high and 13% for 53 coordination numbers. No formation energy or thermal conductivity was compared.", "properties": {"density": {"bar": "met", "least_change_taken_as_resolved": "12%"}, "Young's modulus": {"bar": "missed, with an error in a change of 21% (23% among films), against a bar of 11% and 64% for predicting no change", "least_change_taken_as_resolved": "26%"}, "refractive index": {"bar": "missed, with an error in a change of 4.1% among films, against a bar of 3.5% and 19% for predicting no change", "least_change_taken_as_resolved": "7%"}, "dielectric constant κ": {"bar": "missed, with an error in a change of 37% (45% among films), against a bar of 15% and 90% for predicting no change", "least_change_taken_as_resolved": "57%"}, "Tauc gap": {"bar": "missed, with an error in a change of 23%, against a bar of 9% and 39% for predicting no change", "least_change_taken_as_resolved": "26%"}, "mean bond length": {"bar": "missed, with an error in a change of 2.7% among films, against a bar of 2% and 22% for predicting no change", "least_change_taken_as_resolved": "4%"}, "mean coordination number": {"bar": "missed, with an error in a change of 13% (15% among films), against a bar of 10% and 69% for predicting no change", "least_change_taken_as_resolved": "17%"}}}, "atoms_in_the_cell": {"Al": 18, "Ba": 6, "Hf": 10, "O": 61, "Si": 4}, "density_g_per_cm3": 5.238, "mean_coordination": 5.211, "mean_bond_length_angstrom": 2.098, "formation_energy_ev_per_atom": -3.354, "failures": ["It gave no elastic constants. They came out unstable, which this method's noise can cause."], "structure_from_the_learned_potential": {"cubic_cell_side_angstrom": 11.022, "positions_angstrom": {"Al": [[0.285, 10.68, 10.162], [9.412, 6.485, 10.102], [6.054, 6.194, 10.662], [10.913, 8.312, 8.213], [9.286, 3.812, 3.143], [5.547, 6.317, 2.62], [10.432, 5.194, 1.155], [3.239, 8.494, 3.622], [5.262, 6.964, 5.278], [1.699, 10.55, 7.536], [4.258, 3.784, 4.751], [8.951, 9.976, 3.775], [6.01, 3.203, 2.377], [7.296, 4.461, 8.955], [7.257, 8.564, 6.217], [10.077, 8.815, 1.208], [4.597, 5.807, 8.042], [0.31, 8.51, 4.868]], "Ba": [[2.372, 6.625, 10.842], [5.814, 9.924, 1.599], [1.604, 3.227, 8.516], [8.789, 1.728, 0.433], [1.538, 2.551, 2.413], [4.896, 9.359, 8.636]], "Hf": [[7.203, 5.035, 5.984], [8.741, 2.129, 7.637], [10.22, 4.594, 6.015], [8.473, 9.797, 9.235], [5.057, 1.941, 7.271], [8.729, 7.027, 3.601], [2.932, 0.783, 10.57], [1.301, 5.733, 3.873], [7.51, 1.67, 4.443], [2.09, 7.038, 7.076]], "O": [[0.479, 9.42, 2.025], [7.401, 9.549, 7.598], [3.404, 2.791, 10.972], [5.833, 2.256, 0.879], [5.23, 4.701, 2.198], [9.008, 5.46, 2.389], [5.658, 4.425, 10.39], [4.694, 0.126, 6.534], [1.716, 9.748, 10.772], [10.597, 10.112, 4.523], [4.092, 6.835, 6.643], [10.819, 4.399, 4.097], [0.975, 5.544, 6.099], [8.406, 0.442, 3.126], [10.508, 2.967, 7.161], [2.539, 9.034, 7.299], [10.031, 7.188, 0.596], [2.465, 0.289, 1.607], [9.097, 0.64, 8.864], [8.806, 8.815, 2.431], [5.589, 8.841, 5.558], [2.675, 0.618, 8.544], [9.397, 7.886, 8.976], [8.523, 3.596, 4.913], [5.445, 2.623, 3.969], [4.377, 10.594, 10.75], [2.79, 4.413, 4.006], [0.122, 8.098, 6.528], [5.014, 6.85, 9.421], [8.931, 6.065, 5.419], [1.058, 7.203, 8.812], [7.066, 9.802, 10.454], [9.872, 10.018, 10.94], [4.367, 7.177, 3.677], [3.816, 10.043, 4.148], [7.855, 2.87, 9.323], [6.91, 2.16, 6.541], [9.142, 0.911, 5.797], [1.975, 7.799, 4.634], [3.818, 3.034, 6.315], [0.795, 1.27, 10.499], [10.402, 5.062, 10.386], [1.042, 5.541, 1.89], [10.979, 1.707, 4.088], [5.942, 4.643, 7.76], [2.946, 8.665, 1.897], [8.489, 4.509, 7.489], [5.839, 7.113, 1.093], [6.719, 6.912, 6.513], [0.228, 10.01, 8.536], [7.728, 2.912, 2.704], [7.7, 5.908, 9.977], [2.909, 5.458, 8.386], [10.234, 3.436, 1.66], [6.252, 0.062, 4.44], [8.36, 8.775, 4.911], [5.061, 2.09, 9.248], [0.876, 0.428, 6.3], [6.769, 6.665, 3.86], [10.733, 7.255, 3.815], [5.347, 5.088, 5.164]], "Si": [[10.723, 0.655, 5.227], [5.029, 10.34, 5.161], [5.023, 2.939, 10.658], [1.902, 9.816, 1.393]]}}, "structure_relaxed_by_dft": {"cubic_cell_side_angstrom": 10.986, "positions_angstrom": {"Al": [[0.288, 10.657, 10.104], [9.404, 6.456, 10.034], [6.042, 6.195, 10.619], [10.887, 8.305, 8.18], [9.333, 3.736, 3.136], [5.498, 6.33, 2.578], [10.418, 5.192, 1.141], [3.217, 8.471, 3.616], [5.27, 6.91, 5.228], [1.71, 10.555, 7.461], [4.268, 3.764, 4.709], [8.888, 9.907, 3.725], [6.041, 3.2, 2.366], [7.252, 4.409, 8.985], [7.236, 8.512, 6.197], [10.065, 8.754, 1.197], [4.573, 5.762, 8.001], [0.285, 8.493, 4.846]], "Ba": [[2.45, 6.76, 10.832], [5.79, 9.942, 1.618], [1.254, 3.492, 8.935], [8.747, 1.648, 0.481], [1.557, 2.553, 2.433], [4.89, 9.335, 8.613]], "Hf": [[7.195, 4.949, 6.021], [8.701, 2.116, 7.624], [10.215, 4.546, 5.984], [8.446, 9.768, 9.204], [4.97, 1.937, 7.283], [8.694, 6.963, 3.596], [2.957, 0.831, 10.486], [1.325, 5.739, 3.849], [7.48, 1.648, 4.439], [2.087, 7.01, 7.05]], "O": [[0.489, 9.407, 2.007], [7.375, 9.524, 7.562], [3.386, 2.846, 0.013], [5.827, 2.233, 0.892], [5.271, 4.699, 2.152], [9.001, 5.406, 2.38], [5.685, 4.411, 10.354], [4.657, 0.119, 6.532], [1.716, 9.719, 10.716], [10.53, 10.086, 4.462], [4.074, 6.749, 6.576], [10.824, 4.382, 4.066], [0.979, 5.543, 6.049], [8.32, 0.402, 3.081], [10.489, 2.934, 7.162], [2.534, 9.008, 7.275], [10.043, 7.124, 0.573], [2.481, 0.323, 1.58], [9.116, 0.634, 8.851], [8.772, 8.739, 2.39], [5.559, 8.787, 5.556], [2.679, 0.656, 8.479], [9.364, 7.87, 8.936], [8.515, 3.548, 4.931], [5.454, 2.6, 3.932], [4.34, 10.534, 10.717], [2.816, 4.412, 3.956], [0.105, 8.072, 6.499], [5.014, 6.823, 9.356], [8.897, 5.994, 5.397], [1.028, 7.158, 8.791], [7.043, 9.797, 10.43], [9.86, 9.951, 10.887], [4.295, 7.114, 3.658], [3.792, 10.016, 4.148], [7.813, 2.813, 9.329], [6.844, 2.163, 6.543], [9.078, 0.877, 5.805], [1.952, 7.792, 4.628], [3.82, 3.029, 6.251], [0.812, 1.274, 10.483], [10.388, 5.011, 10.31], [1.071, 5.546, 1.859], [10.763, 1.749, 4.033], [5.915, 4.588, 7.758], [2.951, 8.663, 1.889], [8.486, 4.467, 7.531], [5.74, 7.14, 1.052], [6.714, 6.855, 6.477], [0.258, 10.001, 8.476], [7.751, 2.892, 2.703], [7.695, 5.887, 9.962], [2.889, 5.454, 8.384], [10.254, 3.418, 1.613], [6.236, 0.041, 4.458], [8.341, 8.722, 4.892], [4.994, 2.053, 9.282], [0.882, 0.415, 6.185], [6.708, 6.744, 3.797], [10.696, 7.234, 3.784], [5.392, 5.042, 5.106]], "Si": [[10.638, 0.658, 5.177], [5.005, 10.292, 5.169], [5.005, 2.949, 10.66], [1.913, 9.818, 1.372]]}}, "run_times": ["melt and quench on the learned potential PET-MAD-S 1.6 (with VASP's single points, to correct its pressure), 6 runs (99 to 103 atoms): 5,740 to 7,279 s each on 4 vCPUs (AMD EPYC).", "r²SCAN+rVV10 relaxation in VASP, 6 runs (99 to 103 atoms): 324 to 1,010 s each on 16 vCPUs (AMD EPYC, Intel Xeon).", "r²SCAN response to a field in VASP, 4 runs (99 to 103 atoms): 653 to 1,092 s each on 16 vCPUs (AMD EPYC, Intel Xeon).", "r²SCAN+rVV10 force constants in VASP, 4 runs (99 to 103 atoms): 361 to 1,007 s each on 16 vCPUs (AMD EPYC, Intel Xeon).", "r²SCAN+rVV10 elastic constants in VASP, 5 runs (99 to 103 atoms): 881 to 1,085 s each on 16 vCPUs (AMD EPYC, Intel Xeon).", "HSE06 levels in VASP, 4 runs (99 to 103 atoms): 228 to 285 s each on 16 vCPUs (AMD EPYC, Intel Xeon).", "r²SCAN optical spectrum in VASP, 4 runs (99 to 103 atoms): 402 to 771 s each on 16 vCPUs (AMD EPYC, Intel Xeon).", "r²SCAN+rVV10 elastic constants in VASP, with no result: 1,100 s on 16 vCPUs (AMD EPYC)."]}